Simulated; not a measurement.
{"formula": "CaMg14VO16", "space_group": "Pmmm", "property": "refractive index and optical absorption", "method": {"name": "r²SCAN+U by independent particles, moved to HSE06's gap, without excitons, local fields, phonons or spin–orbit coupling", "program": "dft", "known_error": "We have no test on magnets, and in our tests on 54 other crystals with direct gaps over 1.2 eV, it missed the refractive index measured below the gap by 3% on average."}, "notes": ["In a magnet one shift for all transitions is crude, and those within an ion's own shell, which colour many such crystals, are missing.", "The onsets share the error of HSE06's gap. In our tests on seven magnetic oxides of Ti or V, HSE06's gap was 0.9 to 2.2 eV wider than the measured one.", "The remaining notes are on the crystal's structure and ground state.", "In our tests on oxides, the gap in r²SCAN with a U missed measured ones by 0.5 eV on average, and was about as often too wide as too narrow.", "r²SCAN+U can choose the wrong magnetic order, or give one to a crystal that really has none."], "caution": "The crystal's structure or ground state is in some doubt; see the notes after the results.", "values": {"refractive_index_at_long_wavelengths": 1.75, "electronic_permittivity": 3.06, "refractive_index_at_589_nm": 1.77, "refractive_index_at_589_nm_by_polarisation": {"along a": 1.78, "along b": 1.76, "along c": 1.78}, "birefringence_at_long_wavelengths": 0.015, "birefringence_at_589_nm": 0.018, "abbe_number": 52, "onset_of_direct_absorption_at_1_per_μm_eV": 4.87, "onset_above_band_gap_eV": 2.11, "onset_of_direct_absorption_at_10_per_μm_eV": 5.12, "direct_absorption_at_589_nm_per_μm": 0, "efficiency_of_an_ideal_solar_cell_0.5_μm_thick_by_direct_absorption_percent": 0.1}, "structure": {"cell": {"a": 4.274, "b": 8.497, "c": 8.538}, "sites": [["Ca", "1a", 0, 0, 0], ["Mg", "1e", 0, 0.5, 0], ["Mg", "1g", 0, 0.5, 0.5], ["Mg", "2o", 0.5, 0.2557, 0], ["Mg", "2p", 0.5, 0.2513, 0.5], ["Mg", "2s", 0.5, 0, 0.2545], ["Mg", "2t", 0.5, 0.5, 0.2508], ["Mg", "4u", 0, 0.2535, 0.2527], ["V", "1c", 0, 0, 0.5], ["O", "1b", 0.5, 0, 0], ["O", "1d", 0.5, 0, 0.5], ["O", "1f", 0.5, 0.5, 0], ["O", "1h", 0.5, 0.5, 0.5], ["O", "2m", 0, 0.2643, 0], ["O", "2n", 0, 0.256, 0.5], ["O", "2q", 0, 0, 0.2579], ["O", "2r", 0, 0.5, 0.2524], ["O", "4v", 0.5, 0.2498, 0.2505]], "relaxed_in": "r²SCAN+U (U = 1 eV on V)", "starting_structure": "a calculated one from the Materials Project"}, "ground_state": {"method": "r²SCAN+U", "program": "dft", "energy_above_hull_meV_per_atom": 46, "magnetic_order": "antiferromagnetic"}, "notes_on_the_results": {"notes": ["Every transition is moved up by 0.66 eV, which makes the least direct gap 2.81 eV, as in HSE06. The band gap in HSE06 is 2.76 eV, and without phonons nothing is absorbed between the two. The calculated cell, of 64 atoms, is nearly 32 copies of a smaller one, whose bands it folds together, so the least direct gap here may be an indirect gap of that smaller cell.", "The transition across r²SCAN+U's least direct gap is forbidden or nearly so: its Kane energy 2|p|²/m is under 0.01 eV. The first transition at that point whose mean Kane energy is 1 eV or more lies 3.04 eV higher.", "Direct absorption that is under 1 per μm, but can still matter in a thick piece, begins at the least direct gap of 2.81 eV.", "Some polarisation reaches 1 per μm at 4.85 eV, and at 6.09 eV all of them do, a spread of 1.23 eV. By axis, it is first reached at 4.85 eV along a, 6.09 eV along b and 4.87 eV along c. In between, the strongest absorption falls back to 0.68 per μm, at 5.30 eV.", "Up to 10 eV, the mean ε₂, smoothed by 0.1 eV, has a peak of 0.46 at 5.1 eV.", "Sunlight (AM1.5G) offers 3.5 mA/cm² above the band gap of 2.76 eV, of which a film 500 nm thick on a mirror, with no reflection at its front, absorbs 0.1 by direct transitions. With only the radiative loss of a perfect absorber with that gap, a film's efficiency would be 0.1%.", "The remaining notes are on the crystal's structure and ground state.", "The lowest calculated mixture of competing phases rests on the fitted energy of V, with which that metal's compounds are usually off by 0.1 eV for each of its atoms, and seldom by over 0.3. Alloys and other metal-rich compounds of V are left out in r²SCAN+U, and one of them might lower the mixture."]}, "run_times": {"this_property": ["HSE06 single point with band energies (64 atoms, 8 k-points, bands at 2 k-points, spin-polarised): 48 s on 32 vCPUs (AMD EPYC).", "r²SCAN+U single point with independent-particle optics (64 atoms, 72 k-points, 36-point k-mesh for the optics, 431 bands, k·p interpolation between the k-points, spin-polarised): 2.8 min on 16 vCPUs (AMD EPYC).", "r²SCAN+U single point with independent-particle optics (64 atoms, 72 k-points, 1 k-point for the optics, 103 empty bands, spin-polarised): 53 s on 16 vCPUs (AMD EPYC).", "Together these used 84 vCPU-minutes."]}}